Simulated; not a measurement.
{"formula": "Y6Rh2S", "space_group": "P2_1/c", "property": "Bader charges", "method": {"name": "r²SCAN, with Bader's analysis of the density", "program": "our DFT code", "known_error": "In our tests on over 100 crystals, our DFT code's and VASP's mean charges of an element differed by 0.01 e in the median, and by about 0.3 e at most, in perchlorates, where our DFT code's match a calculation with all the electrons."}, "notes": ["Sites are numbered by element in the order of the structure's list, and are given only where an element's atoms differ by 0.05 e or more.", "A Bader charge is not an oxidation state: in a salt it's usually smaller, and in an alloy it also counts how the atoms share the space.", "Our own script averages the atoms' charges, and gives any maximum of the density on a bond between two like atoms of a non-metal or metalloid to those atoms.", "Electrons between the atoms, as in an electride, count as an atom's unless the density has a maximum there."], "caution": "The crystal's structure or ground state is in some doubt; see the notes after the results.", "values": {"mean_charges_e": {"Y": 1.23, "Rh": -2.83, "S": -1.69}, "charges_of_unlike_sites_e": {"Y1": 1.27, "Y2": 1.06, "Y3": 1.34}, "mean_basin_volumes_Å3": {"Y": 21.5, "Rh": 39.6, "S": 25.8}}, "structure": {"cell": {"a": 6.57, "b": 7.139, "c": 11.687, "beta": 121.41}, "sites": [["Y", "4e", 0.1046, 0.0503, 0.2548], ["Y", "4e", 0.2559, 0.6691, 0.0756], ["Y", "4e", 0.4053, 0.1817, 0.0696], ["Rh", "4e", 0.314, 0.1108, 0.7688], ["S", "2a", 0, 0, 0]], "relaxed_in": "r²SCAN", "starting_structure": "a calculated one from the Alexandria database"}, "ground_state": {"method": "r²SCAN", "program": "our DFT code", "energy_above_hull_meV_per_atom": 60, "magnetic_order": "ferromagnetic", "kind_of_order_is_decided_in_this_method": false}, "notes_on_the_results": {"notes": ["The remaining notes are on the crystal's structure and ground state.", "The magnetic order is undecided, since the lowest states are too close to rank with confidence. DFT often gives a metal weak moments that the real one lacks, so this one's may not be real."]}, "run_times": {"this_property": ["Our DFT code, r²SCAN single point with Bader charges (18 atoms, 200 k-points, spin-polarised): 2.2 min on 16 vCPUs (Intel Xeon)."]}}